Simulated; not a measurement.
{"formula": "Ba2Pt6SiAs", "space_group": "R-3m", "property": "relaxed structure and formation energy", "method": {"name": "r²SCAN", "program": "our DFT code", "known_error": "On alloys and other crystals with few anions or none in our tests, it missed measured formation enthalpies by 0.05 eV per atom and volumes by 1.5% on average. Its competing phases and elements may have used any of our builds. Put on one zero, their energies agreed within 0.13 meV per atom in nine of ten, but about one magnetic run in fifty ended in another state."}, "notes": ["A learned potential took the relaxation's first steps, and DFT finished it. No distortion of lower symmetry was looked for, except any that an order of spins or orbitals brings, so the crystal may be unstable against one.", "The values with spin–orbit coupling rest on a further run, with no atom moved. All the others leave it out. In our tests on six compounds, our DFT code and VASP differed by 0.01 eV per atom on average in the coupling's effect on the formation energy.", "The hull is built from a list of measured and predicted phases of these elements, in the same method. Most of those were relaxed by a learned potential and then loosely by DFT, which in a few left the potential's cell as it was.", "In our tests the cohesive energies of 22 transition metals missed by 0.4 eV per atom on average, and a compound carries its elements' errors in proportion.", "The states at the Fermi level are averaged over about 0.1 eV.", "Our list of phases has no other structure of this formula, so none was compared."], "structure": {"cell": {"a": 6.709, "c": 16.377}, "sites": [["Ba", "6c", 0, 0, 0.2888], ["Pt", "18h", 0.135, 0.865, 0.1137], ["Si", "3a", 0, 0, 0], ["As", "3b", 0, 0, 0.5]], "relaxed_in": "r²SCAN", "before_relaxation": {"source": "a calculated one from the Alexandria database", "space_group": "R-3m", "cell": {"a": 6.765, "c": 16.509}, "sites": [["Ba", "6c", 0, 0, 0.2888], ["Pt", "18h", 0.1351, 0.8649, 0.1135], ["Si", "3a", 0, 0, 0], ["As", "3b", 0, 0, 0.5]]}}, "values": {"formation_energy_eV_per_atom": -0.818, "energy_above_hull_meV_per_atom": 47, "cohesive_energy_eV_per_atom": 5.39, "band_gap_eV": 0.0, "states_at_fermi_level_per_eV_per_atom": 0.38, "unenhanced_sommerfeld_coefficient_mJ_per_K2_per_mol_of_atoms": 0.89, "density_g_per_cm3": 12.08, "volume_Å3_per_atom": 21.28, "magnetic_order": "none", "formation_energy_with_spin_orbit_eV_per_atom": -0.767, "band_gap_with_spin_orbit_eV": 0.0, "states_at_fermi_level_with_spin_orbit_per_eV_per_atom": 0.4, "dimensions_of_bonding": 3, "is_polar": false, "nearest_neighbours_Å": {"Pt–Si": 2.43, "Pt–As": 2.46, "Ba–Pt": 3.27}, "neighbours": {"Ba": "12 Pt (3 at 3.27, 3 at 3.47 and 6 at 3.56 Å), 1 As at 3.46 Å, 3 Si at 3.94 Å and 3 Ba at 4.14 Å", "Pt": "1 Si at 2.43 Å, 1 As at 2.46 Å, 4 Pt (2 at 2.72 and 2 at 2.89 Å) and 4 Ba (1 at 3.27, 1 at 3.47 and 2 at 3.56 Å)", "Si": "6 Pt at 2.43 Å", "As": "6 Pt at 2.46 Å and 2 Ba at 3.46 Å [AsPt₆Ba₂ cube]"}, "lowest_mixture_of_other_formulas": [{"formula": "Pt2Si", "space_group": "I4/mmm", "share_of_atoms": 0.3, "formation_energy_eV_per_atom": -0.769, "structure_is_from": "the Materials Project"}, {"formula": "BaPt2", "space_group": "Fd-3m", "share_of_atoms": 0.24, "formation_energy_eV_per_atom": -0.863, "structure_is_from": "the Materials Project"}, {"formula": "BaPtAs", "space_group": "P2_13", "share_of_atoms": 0.24, "formation_energy_eV_per_atom": -1.157, "structure_is_from": "the Materials Project"}, {"formula": "Ba2Pt8As", "space_group": "Amm2", "share_of_atoms": 0.22, "formation_energy_eV_per_atom": -0.677, "structure_is_by_analogy": true}], "energy_above_that_mixture_meV_per_atom": 47}, "notes_on_the_results": {"notes": ["The formation energy is relative to bcc Ba, fcc Pt, diamond Si and black As (not its usual form).", "No lower state came from starting with parallel spins."]}, "run_times": {"relaxation_and_ground_state": ["The learned potential PET-MAD, first guess at the structure, which DFT may not use (10 atoms): 12 s on 4 vCPUs (AMD EPYC).", "Our DFT code, r²SCAN single point, 5 runs (10 atoms): from 12 s (50 k-points, spin-polarised) to 22 s (196 k-points, spin-polarised, light settings) on 4 vCPUs (AMD EPYC), summing to 86 s.", "Our DFT code, r²SCAN relaxation (10 atoms, 6×6×6 k-mesh, 4 steps): 8 s on 16 vCPUs (AMD EPYC).", "Our DFT code, r²SCAN single point with band energies (10 atoms, 6×6×6 k-mesh, bands at 111 k-points): 13 s on 16 vCPUs (AMD EPYC).", "Our DFT code, r²SCAN single point with density of states (10 atoms, 108 k-points, 864-point k-mesh for the density of states): 10 s on 16 vCPUs (AMD EPYC).", "Our DFT code, r²SCAN+SOC single point with density of states (10 atoms, 108 k-points, 864-point k-mesh for the density of states): 25 s on 16 vCPUs (AMD EPYC).", "Together these used 21 vCPU-minutes."]}}